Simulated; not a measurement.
{"formula": "Cs2CdGe3Se8", "space_group": "P2_12_12_1", "property": "an insulator's band gap by Slater's half-occupation idea, a semilocal stand-in for GW", "method": {"name": "the DFT-1/2 method, starting from the crystal as relaxed in r²SCAN+rVV10", "program": "VASP 6.6.1; Quantum ESPRESSO 7.5 for the free atoms' tabulated potentials", "run_in": "PBEsol-1/2", "in_general": "Ferreira, Marques and Teles's method (2008) adds to PBEsol the change in an atom's potential on losing half an electron, cut off to give the widest gap. It is self-consistent, without spin–orbit coupling. Against Tran and Blaha's measured gaps (2017), ours average 0.3 eV too wide for 32 semiconductors (at worst 1.0), and too narrow for five wide-gap oxides (0.5), seven wide-gap halides (1.0), and copper(I) oxide and halides (0.9). Quantum ESPRESSO's atomic code gives that change in the potential, and VASP the levels. Our own scripts trim the change, add it to the PAW data, choose the shells and radii, and find the band edges.", "caveats": ["Its base functional and its rule for d shells were kept here partly because the alternatives overshot measured gaps further, and this crystal may have been among those compared."]}, "caution": "Some of these results are doubtful; see the notes after them.", "structure": {"cell": {"a": 7.716, "b": 12.597, "c": 17.847}, "sites": [["Cs", "4a", 0.2307, 0.1874, 0.3472], ["Cs", "4a", 0.2446, 0.1187, 0.9492], ["Cd", "4a", 0.0176, 0.0014, 0.6534], ["Ge", "4a", 0.0178, 0.5272, 0.3452], ["Ge", "4a", 0.2368, 0.5532, 0.675], ["Ge", "4a", 0.2412, 0.5633, 0.0167], ["Se", "4a", 0.0049, 0.9121, 0.2635], ["Se", "4a", 0.0005, 0.401, 0.4477], ["Se", "4a", 0.0065, 0.1279, 0.7717], ["Se", "4a", 0.0138, 0.1275, 0.5341], ["Se", "4a", 0.2177, 0.3687, 0.6408], ["Se", "4a", 0.2246, 0.1361, 0.1509], ["Se", "4a", 0.2317, 0.3785, 0.0496], ["Se", "4a", 0.2409, 0.365, 0.8414]], "relaxed_in": "r²SCAN+rVV10", "starting_structure": "a measured one from the Crystallography Open Database"}, "values": {"band_gap_in_PBEsol-1/2_in_eV": 2.1, "excess_of_the_least_direct_gap_over_the_band_gap_in_PBEsol-1/2_in_eV": 0}, "notes_on_the_results": {"notes": ["Band gap in PBEsol-1/2, by VASP, on the structure that r²SCAN+rVV10 gave: 2.10 eV, direct, at a point near k = (0, 0.38, 0). Here k is in the reciprocal axes of the conventional cell.", "In plain PBEsol, the valence top's projection on the atoms' orbitals is 92% Se p. Half an electron was taken from Se 4p.", "The radius was scanned on a coarser k-mesh, where plain PBEsol gives a gap of 1.45 eV. With Se 4p's potential cut off at 1.66, 1.94 and 2.27 Å, the gap is 2.03, 2.11 and 1.97 eV, so 1.90 Å was taken, at the peak of a curve through those.", "With the correction, the projection is 91% Se p at the valence top, and 51% Se p and 37% Ge s at the conduction bottom. Both edges have much Se p in them. The correction lowers all of a shell's orbitals alike, so the method is unreliable for such a gap.", "Band gap in r²SCAN+rVV10 itself, by our DFT code in the ground state: 1.83 eV, indirect, from a point near k = (0, 0.31, 0) to Γ."], "on_the_method": {"caveats": ["With the correction, the projection is 91% Se p at the valence top, and 51% Se p and 37% Ge s at the conduction bottom. Both edges have much Se p in them. The correction lowers all of a shell's orbitals alike, so the method is unreliable for such a gap."]}}, "run_times": {"this_calculation": ["VASP, PBEsol-1/2 ground state and band-edge search, with the coarser runs that choose the correction (56 atoms, 8 k-points): 2.5 h on 60 vCPUs (Intel Xeon)."]}}